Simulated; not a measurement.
{"formula": "LiBaBS3", "space_group": "P2_1/c", "property": "lattice thermal conductivity", "of": {"temperature_K": 600}, "method": {"name": "the phonons' Boltzmann equation with three-phonon, four-phonon and isotope scattering, and wave-like tunnelling between branches, on forces from r²SCAN", "program": "The DFT code, phono3py 4.13 and FourPhonon 1.3, with our own scripts for the force constants", "known_error": "In our tests near 300 K, some in PBEsol, crystals that were too anharmonic for this method or had imaginary modes came out at 0.3 to 4 times the measured value."}, "notes": ["An element's sites are numbered in the order in which the structure lists them.", "Wavevectors q are in the reciprocal axes of the conventional cell.", "The remaining notes are on the crystal's structure and ground state.", "The gap in r²SCAN is typically 20 to 30% too narrow, by our tests."], "caution": "Some of these results are doubtful; see the notes after them.", "structure": {"cell": {"a": 7.616, "b": 8.716, "c": 8.715, "beta": 116.16}, "sites": [["Li", "4e", 0.1146, 0.075, 0.2072], ["Ba", "4e", 0.3139, 0.6315, 0.1894], ["B", "4e", 0.2283, 0.1586, 0.9203], ["S", "4e", 0.0138, 0.1556, 0.7112], ["S", "4e", 0.2857, 0.5158, 0.5475], ["S", "4e", 0.3825, 0.1721, 0.4896]], "relaxed_in": "r²SCAN", "starting_structure": "a measured one from the Crystallography Open Database"}, "values": {"conductivity_W_per_m_K": null}, "ground_state": {"method": "r²SCAN", "program": "dft", "energy_above_hull_meV_per_atom": 0, "magnetic_order": "none"}, "notes_on_the_results": {"notes": ["The conductivity isn't settled, since at 600 K the calculated widths of its phonons are on average 16.6% of their frequencies, counting none as over 100%, and we trust this perturbation theory only up to 8%. Without four-phonon scattering, whose calculated rates are unsure once they are so high, the mean width would be 7.0%. The fitted force constants give no imaginary phonon.", "The solution itself came to 0.50 W/(m K), as a mean over directions. That and the figures below may be far off, and count as no values. In our tests, crystals that were too anharmonic mostly came out at 0.4 to 0.9 times their measured conductivities, but CuI at 4 times. The force constants were fitted to the forces in 70 randomly displaced supercells, with Born charges found by perturbation theory with r²SCAN.", "By direction, the solution came to 0.43 W/(m K) along a, 0.54 along b and 0.47 along c, and its principal values are 0.40, 0.54 and 0.56. The lowest lies 24° from a.", "The heat capacity is 1.81 MJ/(m³ K). In displacements as large as classical thermal motion's, the cubic forces are 27% of the harmonic ones. The strongest bonds set that figure, which says little of a loosely held atom. Over all the modes, most of which carry little heat, the phonons' widths are on average 16.6% of their frequencies, and would be 7.0% without four-phonon scattering. Four-phonon collisions make 32% of the scattering of those that carry the heat.", "Half of the heat is carried by phonons below 32 cm⁻¹, and nine tenths below 93, in a spectrum that reaches 880 and whose widest gap runs from 461 to 793. Half is carried by free paths of over 6.2 nm, in modes that hold 0.38% of the heat capacity. Half is carried by phonons that are faster than 2.3 km/s, and half by those that live longer than 2.3 ps. These medians follow whichever modes still carry the heat, so more scattering can raise them.", "By frequency, in steps of 20 cm⁻¹ from zero, the shares of the heat are 21, 45, 19, 5, 1, 1, 2, 2 and 1%, with 4% above 180. By branch, counted from the lowest at each wavevector, the first 6 carry 32, 24, 26, 2, 1 and 1%, and the other 66 together 15%.", "These are the 8 modes with the largest shares of the heat on this mesh of 343 wavevectors, each with its number of equivalent wavevectors, its frequency, speed and lifetime, and their joint share: branch 3 at q = (0, 0, 1/7), ×2, 28 cm⁻¹, 4.6 km/s, 5.2 ps, 3.9%; branch 3 at q = (0, 1/7, 0), ×2, 25 cm⁻¹, 4.4 km/s, 6.0 ps, 3.7%; branch 3 at q = (1/7, 0, −1/7), ×2, 29 cm⁻¹, 3.9 km/s, 4.9 ps, 2.9%; branch 1 at q = (0, 0, 1/7), ×2, 14 cm⁻¹, 2.8 km/s, 9.9 ps, 2.7%; branch 2 at q = (0, 1/7, 0), ×2, 15 cm⁻¹, 2.7 km/s, 11 ps, 2.6%; branch 3 at q = (1/7, 0, 0), ×2, 28 cm⁻¹, 4.2 km/s, 3.7 ps, 2.5%; branch 3 at q = (0, 1/7, 1/7), ×4, 37 cm⁻¹, 4.2 km/s, 2.3 ps, 2.4%; branch 1 at q = (0, 1/7, 1/7), ×4, 18 cm⁻¹, 2.3 km/s, 7.8 ps, 2.4%. The modes nearest Γ also stand for the longer waves that the mesh misses, so their shares, and those of the lowest frequencies, depend on the mesh. The four-phonon rates are sampled at random, so the lifetime and share of a mode that is scattered mostly that way can be far off.", "It would be 27% higher without four-phonon scattering, 1% higher with one isotope of each element, and the same by relaxation times. Tunnelling between modes gives 52% of it, or 0.26 W/(m K), which is left out of the shares of the heat above. Our own correction for the longest sound waves, which phono3py's mesh samples poorly, gives 9% of the conductivity. In grains of 100 nm, whose walls scatter every phonon, it is 0.48 W/(m K), or 96% as much. That includes 0.26 W/(m K) of tunnelling, which was calculated again with the walls' scattering added to the modes' widths. Of the heat in those grains, tunnelling aside, half is carried below 35 cm⁻¹ and nine tenths below 107, and the lowest three branches carry 79%. With tunnelling, the conductivity within such a grain is 0.41 W/(m K) along a, 0.52 along b and 0.44 along c. Tunnelling isn't calculated again for the mean values without four-phonon scattering and with one isotope of each element, but is held at 0.26 W/(m K).", "By the fitted force constants, the lowest optical mode at Γ is 57 cm⁻¹, moving the atoms mostly along a, with 80% of its kinetic energy on Ba and 17% on S (11% on S2); and the lowest mode of the waves that double the cell, at q = (0, 1/2, 0), is 41 cm⁻¹, moving the atoms mostly along c, with 62% of its kinetic energy on Ba and 33% on S (11% on S1 and 11% on S2). A mode can be low because its atoms are heavy, so these shares needn't show which atom is held most loosely.", "At 600 K its phonons are strongly damped. Heat then also shifts their frequencies, which is left out, and can change the value by a third or more.", "A separate calculation of its harmonic spectrum, by frozen waves, found no imaginary mode at its own wavevectors."]}, "run_times": {"this_property": ["Drawing of randomly displaced supercells: 2 s on 4 vCPUs (AMD EPYC).", "r²SCAN single point, 74 runs: from 8 s (120 atoms, 2 k-points) to 47 s (120 atoms, 9 k-points) on 16 vCPUs (AMD EPYC), summing to 19 min.", "r²SCAN DFPT permittivity and Born charges with their ground state (24 atoms, 36 k-points, further k-points of its own for the field's response): 28 s on 16 vCPUs (AMD EPYC).", "phono3py and FourPhonon, phonon Boltzmann transport with three-phonon scattering and randomly sampled four-phonon processes, after a fit of force constants to given forces (24 atoms, 343 three-phonon q-points): 10 min on 16 vCPUs (AMD EPYC).", "Together these used 8.1 vCPU-hours."]}}